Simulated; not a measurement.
{"formula": "MnCr2Se4", "space_group": "C2/m", "property": "Bader charges", "method": {"name": "r²SCAN, with Bader's analysis of the density", "program": "our DFT code", "known_error": "In our tests on over 100 crystals, our DFT code's and VASP's mean charges of an element differed by 0.01 e in the median, and by about 0.3 e at most, in perchlorates, where our DFT code's match a calculation with all the electrons."}, "notes": ["Sites are numbered by element in the order of the structure's list, and are given only where an element's atoms differ by 0.05 e or more.", "A Bader charge is not an oxidation state: in a salt it's usually smaller, and in an alloy it also counts how the atoms share the space.", "Our own script averages the atoms' charges, and gives any maximum of the density on a bond between two like atoms of a non-metal or metalloid to those atoms.", "The remaining notes are on the crystal's structure and ground state.", "A real form can lie above another if it is made at high pressure or temperature. DFT can also misrank two forms, as r²SCAN puts rutile above anatase, and hcp Co above bcc.", "r²SCAN can choose the wrong magnetic order, or give one to a crystal that really has none."], "caution": "The crystal's structure or ground state is in some doubt; see the notes after the results.", "structure": {"cell": {"a": 13.728, "b": 3.69, "c": 6.399, "beta": 117.77}, "sites": [["Mn", "2a", 0, 0, 0], ["Cr", "4i", 0.2565, 0, 0.2681], ["Se", "4i", 0.132, 0, 0.461], ["Se", "4i", 0.3635, 0, 0.0272]], "relaxed_in": "r²SCAN", "starting_structure": "a calculated one from the Materials Project"}, "values": {"mean_charges_e": {"Mn": 1.19, "Cr": 1.25, "Se": -0.92}, "charges_of_unlike_sites_e": {"Se1": -0.87, "Se2": -0.98}, "mean_basin_volumes_Å3": {"Mn": 12.1, "Cr": 10.7, "Se": 27.5}}, "ground_state": {"method": "r²SCAN", "program": "our DFT code", "energy_above_hull_meV_per_atom": 27, "magnetic_order": "antiferromagnetic"}, "notes_on_the_results": {"notes": ["The remaining notes are on the crystal's structure and ground state.", "The crystal lies 27 meV per atom above another structure of this formula, one built by analogy with a form of MnCr₂S₄, in space group Fd-3m.", "A non-collinear magnetic order, of which none was calculated, is likely to be lower.", "In its magnetic order, a distortion shifts atoms by up to 0.03 Å, which is averaged out in the structure that is given.", "Without a U, the gap in r²SCAN of a compound with moments on an open d shell can be several times too narrow."]}, "run_times": {"this_property": ["Our DFT code, r²SCAN single point with Bader charges (14 atoms, 180 k-points, spin-polarised): 99 s on 16 vCPUs (AMD EPYC)."]}}